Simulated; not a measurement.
{"formula": "BaEuSn", "space_group": "Pnma", "property": "Mössbauer parameters", "of": {"nucleus": "119Sn"}, "method": {"name": "r²SCAN", "program": "dft", "known_error": "In our tests its isomer shifts missed 27 measured ones by 0.12 mm/s on average, and its splittings were typically a quarter off, and too large for tin(II)."}, "notes": ["The parameters are for atoms at rest. Velocities are for the γ ray of 23.87 keV. The splitting has the sign of eQVzz, for the excited level's tabulated quadrupole moment Q of −132 mb (Stone, IAEA, INDC(NDS)-0833, 2021).", "The hyperfine field rests on the calculated magnetic order, leaves out its orbital and dipolar parts, and isn't given as a value. At Sb in Pd₂MnSb it was 15% too large (Phys. Rev. C 13, OSTI 7362589).", "The isomer shift is against CaSnO₃ or SnO₂, from the density at the nucleus by a straight line that is fitted to the measured shifts of 27 sites. How well it ranks similar crystals hasn't been tested.", "Spin–orbit coupling is left out, which can move the gradients at and beside Eu and Sn. In our tests it moved some heavy elements' by next to nothing, and Bi's in Bi₂Se₃ by over half.", "The gradients are those of the magnetic state, whose order, uneven filling of the orbitals or slight distortion can give a site a gradient or an asymmetry that the structure's symmetry forbids.", "Where the asymmetry is near 1, the signs and Vzz's axis say little.", "The remaining notes are on the crystal's structure and ground state.", "r²SCAN puts Eu's filled 4f levels too high, which narrows the gap of a compound of divalent Eu or closes it, and its volume can be 5% too small.", "r²SCAN can choose the wrong magnetic order, or give one to a crystal that really has none."], "caution": "The crystal's structure or ground state is in some doubt; see the notes after the results.", "values": {"sites": {"Sn": {"isomer_shift_mm_per_s": 1.85, "quadrupole_splitting_mm_per_s": 0.16, "Vzz_1e21_V_per_m2": -1.76, "asymmetry": 0.88, "Vzz_axis": "along b", "contact_hyperfine_field_T": null}}}, "structure": {"cell": {"a": 8.934, "b": 5.384, "c": 9.937}, "sites": [["Ba", "4c", 0.0222, 0.25, 0.1813], ["Eu", "4c", 0.144, 0.25, 0.5755], ["Sn", "4c", 0.2697, 0.25, 0.8922]], "relaxed_in": "r²SCAN", "starting_structure": "a calculated one from the Alexandria database"}, "ground_state": {"method": "r²SCAN", "program": "dft", "energy_above_hull_meV_per_atom": 0, "magnetic_order": "antiferromagnetic"}, "notes_on_the_results": {"notes": ["At Sn the calculation gives a contact hyperfine field of size 4.2 T.", "By Löwdin's projections, Sn's valence shell holds 1.35 s and 3.32 p electrons, of which the p orbital along the axis of Vzz holds 1.12 electrons, and the two across it 1.10 each on average. These counts move charge from anions to cations, so they compare only between sites with like neighbours, and to about 0.03 electron. In our tests an imbalance of under 0.2 electron followed the gradient poorly. In a few test crystals an s electron was worth about +3.6 mm/s of shift, and a p electron −0.4.", "The remaining notes are on the crystal's structure and ground state.", "In r²SCAN, a gap as narrow as this crystal's is often half the real one, or less."]}, "run_times": {"this_property": ["r²SCAN single point with electric field gradients, 2 runs (12 atoms, spin-polarised): 83 s (200 k-points) and 87 s (400 k-points) on 16 vCPUs.", "r²SCAN single point (12 atoms, 200 k-points, spin-polarised): 2.4 min on 16 vCPUs (Intel Xeon).", "Together these used 83 vCPU-minutes."]}}